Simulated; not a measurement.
{"formula": "PtCu2Au", "space_group": "Cmmm", "property": "Mössbauer parameters", "of": {"nucleus": "197Au"}, "method": {"name": "r²SCAN", "program": "dft", "known_error": "Those of linear gold(I) were 11 to 38% too small, and those of square-planar gold(III) up to 1.9 mm/s off, most of all where the measured one is near zero."}, "notes": ["Spin–orbit coupling is left out, which can move the gradients at and beside Pt and Au. In our tests it moved some heavy elements' by next to nothing, and Bi's in Bi₂Se₃ by over half.", "Where the asymmetry is near 1, the signs and Vzz's axis say little."], "caution": "The crystal's structure or ground state is in some doubt; see the notes after the results.", "values": {"sites": {"Au": {"isomer_shift_mm_per_s": null, "quadrupole_splitting_mm_per_s": 1.35, "Vzz_1e21_V_per_m2": 11.0, "asymmetry": 0.98}}}, "structure": {"cell": {"a": 5.617, "b": 7.006, "c": 2.832}, "sites": [["Pt", "2a", 0, 0, 0], ["Cu", "4f", 0.25, 0.25, 0.5], ["Au", "2b", 0.5, 0, 0]], "relaxed_in": "r²SCAN", "starting_structure": "a calculated one from the Alexandria database"}, "ground_state": {"method": "r²SCAN", "program": "dft", "energy_above_hull_meV_per_atom": 0, "magnetic_order": "none"}, "notes_on_the_results": {"notes": ["The parameters are for atoms at rest. Velocities are for the γ ray of 77.3 keV. The splitting has the sign of eQVzz, for the ground level's tabulated quadrupole moment Q of +547 mb (Stone, IAEA, INDC(NDS)-0833, 2021).", "At Au the isomer shift comes out as +1.16 mm/s.", "At Au the asymmetry is so near 1 that the quadrupole splitting and Vzz have no sign.", "By Löwdin's projections in the DFT code, Au's d orbitals hold 9.75 electrons, and dxy + dx²−y² − (dxz + dyz)/2 − dz² is −0.02, with z along the axis of Vzz. These counts move charge from anions to cations, so they compare only between sites with like neighbours, and to about 0.03 electron. A positive imbalance makes Vzz more positive, but uneven p orbitals, which aren't counted, often outweigh it.", "The isomer shift is against a source in Pt, from the density at the nucleus by a straight line that is fitted to the measured shifts of 12 sites. It misses those by nearly a fifth of their range, so the shift isn't given as a value.", "The remaining notes are on the crystal's structure and ground state.", "Learned potentials relaxed some other structures of this formula and put them higher, and DFT didn't calculate them, so one may still be lower."]}, "run_times": {"this_property": ["r²SCAN single point with electric field gradients (4 atoms, 18,400 k-points): 1.7 min on 16 vCPUs (Intel Xeon).", "r²SCAN single point with electric field gradients on a coarser k-mesh as a check (4 atoms, 7,128 k-points): 77 s on 4 vCPUs (Intel Xeon).", "r²SCAN single point (4 atoms, 3,744 k-points): 39 s on 4 vCPUs (AMD EPYC).", "Together these used 35 vCPU-minutes."]}}